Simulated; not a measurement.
{"series": "Fe in place of Al at the dislocations of AlAs", "what_changes": "the dislocation", "about": "These values are gathered from the members' own records, and the series may have further members that aren't given here. A pair of members is compared in the methods that have both. The methods disagree on it if two put it in opposite orders, each by more than any stated margin, and it's otherwise too close to tell if one is within that margin. Signs are counted likewise. A percentage is null where the mean size is within the margin. Agreement between methods doesn't show that they're right.", "quantities": [{"quantity": "the binding energy at the best place found, with the Fermi level at mid-gap unless a note says otherwise, in eV (positive for attraction)", "methods_and_checks": ["Plane-wave PAW DFT, on periodic arrays of dislocations 1 to 4 nm apart. r²SCAN relaxed the structures, and the other methods are single points. This kind of calculation missed its small check against measurements. In Si, r²SCAN binds neutral O 44% and neutral B 90% more strongly than measured, and neutral Au 53% more weakly, though measurements average over sites. A weaker check of sites, mostly against images of nitride alloys, passed with 9 of 10: in eight cases in GaN, AlN and diamond (four from one experiment) r²SCAN puts the solute on the observed side of the core, as its size alone would, and in GaN it picks the dislocation that gathers more Al, but not the one that gathers more Mg. Binding energies in other hosts, and the charge levels, are unchecked."], "members": [{"member": "90° Shockley partial (Al core; double period)", "note": "Its charge is +1 at the core and −1 in the perfect crystal. Its record lists doubts."}, {"member": "90° Shockley partial (As core; double period)", "note": "Its charge is −1 at the core and −1 in the perfect crystal. Its record lists doubts.", "r²SCAN": 0.9}, {"member": "30° Shockley partial (Al core)", "note": "Its charge is +1 at the core and −1 in the perfect crystal. Its record lists doubts.", "r²SCAN": 0.65, "HSE06": 0.56, "dielectric-dependent r²SCAN hybrid": 0.63}, {"member": "30° Shockley partial (As core)", "note": "Its charge is −1 at the core and −1 in the perfect crystal. Its record lists doubts.", "r²SCAN": 0.64, "HSE06": 0.58, "dielectric-dependent r²SCAN hybrid": 0.62}, {"member": "perfect 60° dislocation (Al core)", "note": "Its charge is 0 at the core and −1 in the perfect crystal.", "r²SCAN": 0.98, "HSE06": 0.77, "dielectric-dependent r²SCAN hybrid": 0.78}, {"member": "perfect 60° dislocation (As core)", "note": "Its charge is +1 at the core and −1 in the perfect crystal. Its record lists doubts.", "r²SCAN": 0.43, "HSE06": 0.53, "dielectric-dependent r²SCAN hybrid": 0.46}]}]}